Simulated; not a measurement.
{"material": "NbCrN on InAlAs₂(001)", "family": "metallic compounds on III–V and II–VI semiconductors", "design": {"semiconductor": "InAlAs2", "face": "(001)", "contact": "NbCrN"}, "name": "NbCrN on InAlAs₂(001)", "semiconductor": "InAlAs2", "semiconductor_face": "(001)", "contact": "NbCrN", "contact_structure": "relaxed from COD 1528599", "contact_space_group": "P4/nmm", "spin": "none, so any magnetic order is left out", "terminating_element": null, "segregated_element": null, "method": "Periodic cells of alternating semiconductor and contact, each with two interfaces and its own orientation of the contact, which takes the strain. The learned potential PET-MAD chose each cell's endings and arrangement. Our DFT code then relaxed all but the semiconductor's middle in r²SCAN (PAW, 480 eV). A barrier joins r²SCAN's Fermi level to the bulk's HSE06 band edges through the electrostatic potential in that middle, with spin–orbit coupling in the valence edge. It and the interface energy are means of the cell's two interfaces. The interface energy is against the bulk semiconductor and the strained contact, whose strain energy is the learned potential's, at the chemical potentials given, which are in the middle of any range that is left free, and against the pure element for any added atoms. That with no reservoir has each cell at the potentials that favour it least, of those that the two crystals allow with the difference between the two mixed elements held as given. A relaxation has settled once its forces are under 0.12 eV/Å and the next step promises under 0.03 eV, or once they are under 0.35 eV/Å and two steps have gained under 0.03 eV.", "check_against_measurements": {"summary": "This method failed its comparison with measurements on such contacts. Against 47 published barriers of cleanly laid contacts on III–V crystals, nearly all pure metals and two on an antimony-covered face, it was 0.30 eV off (root mean square), and 0.19 eV too low on average. The difference between two contacts on one crystal was 0.22 eV off, which is worse than the 0.17 eV of predicting none, though the difference between two semiconductors under one metal did beat that. These compounds, the ordered alloys and interface energies are unchecked. So these values are this method's, and aren't known to be a real contact's.", "properties": {}}, "notes": ["arsenic's chemical potential is against its layers as r²SCAN relaxed them, which lie much further apart than in grey arsenic", "every interface is clean and at 0 K; the search lets the outer 3 to 4 Å of each crystal mix, which for a reactive metal can take up most or all of the contact, as that may be only 11 Å thick", "the search is short and can miss the lowest arrangement, and the barriers have no image lowering or band bending", "the k-mesh is shifted to leave out the zone's centre, so states at a band's very edge aren't sampled; a negative barrier means that the Fermi level lies in the band, and its size is rough", "VASP supplied the band edges' small steps from the k-mesh to the true extrema, and the spin–orbit shift", "the two mixed elements' chemical potentials differ as the energies of formation of InAs and AlAs do, or as nearly as the contact allows", "InAlAs₂ is an ordered crystal, which stands for the alloy with equal parts"], "caution": "Some of these results are doubtful; see the notes after them.", "electron_barrier_eV": 0.36, "hole_barrier_eV": 1.0, "hse06_band_gap_eV": 1.36, "interface_energy_J_per_m2": 0.45, "interface_energy_with_no_reservoir_J_per_m2": 2.56, "values_are": "means over the cells", "cells_without_a_result": 0, "barrier_standard_error_eV": 0.14, "barrier_standard_error_is": "from the difference between a cell's two interfaces", "chemical_potentials_against_the_elements_eV": {"In": -0.37, "Al": -0.85, "As": -0.37, "Nb": -0.89, "Cr": -0.89, "N": -0.89}, "cells": [{"contact_face": "(001)", "contact_strains_percent": [-2.3, -2.3], "area_angstrom2": 69.1, "formula": "Al16As37Cr32In17N48Nb48", "electron_barrier_eV": 0.31, "hole_barrier_eV": 1.05, "interface_energy_J_per_m2": 0.36, "rough_electron_barriers_at_the_semiconductors_upper_and_lower_faces_from_the_field_in_its_middle_eV": [0.37, 0.26], "k_mesh": [4, 4, 1], "largest_force_eV_per_angstrom": 0.099, "relaxation_settled": true, "thickest_mixed_layer_angstrom": 0.0, "contact_atoms": 128, "contact_atoms_over_3.6_angstrom_from_the_semiconductors": 96, "structure_from_the_learned_potential": {"lattice_angstrom": [[8.311, 0.0, 0.0], [0.0, 8.311, 0.0], [1.945, 2.863, 46.046]], "species": ["Nb", "Nb", "Nb", "Nb", "Nb", "Nb", "Nb", "Nb", "N", "N", "N", "N", "N", "N", "N", "N", "N", "N", "N", "N", "N", "N", "N", "N", "Nb", "Nb", "Nb", "Nb", "Nb", "Nb", "Nb", "Nb", "As", "As", "As", "As", "As", "In", "In", "In", "In", "As", "As", "As", "As", "In", "Al", "Al", "Al", "Al", "As", "As", "As", "As", "In", "In", "In", "In", "As", "As", "As", "As", "Al", "Al", "Al", "Al", "As", "As", "As", "As", "In", "In", "In", "In", "As", "As", "As", "As", "Al", "Al", "Al", "Al", "As", "As", "As", "As", "In", "In", "In", "In", "As", "As", "As", "As", "Al", "Al", "Al", "Al", "As", "As", "As", "As", "Nb", "Nb", "Nb", "Nb", "Nb", "Nb", "Nb", "Nb", "N", "N", "N", "N", "N", "N", "N", "N", "N", "N", "N", "N", "N", "N", "N", "N", "Nb", "Nb", "Nb", "Nb", "Nb", "Nb", "Nb", "Nb", "Cr", "Cr", "Cr", "Cr", "Cr", "Cr", "Cr", "Cr", "Cr", "Cr", "Cr", "Cr", "Cr", "Cr", "Cr", "Cr", "Nb", "Nb", "Nb", "Nb", "Nb", "Nb", "Nb", "Nb", "N", "N", "N", "N", "N", "N", "N", "N", "N", "N", "N", "N", "N", "N", "N", "N", "Nb", "Nb", "Nb", "Nb", "Nb", "Nb", "Nb", "Nb", "Cr", "Cr", "Cr", "Cr", "Cr", "Cr", "Cr", "Cr", "Cr", "Cr", "Cr", "Cr", "Cr", "Cr", "Cr", "Cr"], "cartesian_positions_angstrom": [[7.613, 3.337, -17.019], [3.434, 3.339, -16.952], [5.513, 1.258, -16.953], [1.377, 1.261, -16.935], [7.613, 7.502, -16.944], [1.388, 5.427, -16.936], [5.516, 5.429, -16.948], [3.447, 7.495, -16.919], [1.376, 7.5, -16.682], [5.529, 7.498, -16.651], [3.453, 5.418, -16.731], [7.602, 1.26, -16.704], [1.373, 3.342, -16.724], [5.52, 3.343, -16.7], [3.445, 1.26, -16.741], [7.608, 5.425, -16.651], [7.643, 3.32, -14.896], [3.403, 3.326, -14.708], [7.64, 7.511, -14.662], [3.444, 7.481, -14.58], [5.466, 1.255, -14.686], [1.395, 1.268, -14.6], [5.498, 5.441, -14.654], [1.434, 5.442, -14.646], [7.625, 5.389, -14.239], [3.441, 1.285, -13.888], [7.574, 1.291, -14.116], [5.559, 3.349, -14.345], [1.334, 3.358, -14.149], [3.472, 5.356, -13.903], [5.538, 7.51, -14.169], [1.397, 7.507, -14.074], [7.517, 3.457, -12.318], [2.323, 0.0, -11.693], [6.579, 8.609, -11.859], [4.427, 3.167, -12.048], [2.202, 4.198, -11.739], [-0.215, 6.497, -11.576], [4.567, 6.718, -11.491], [1.972, 2.029, -10.056], [6.156, 2.261, -10.124], [4.556, 6.229, -8.745], [7.984, 6.232, -8.759], [4.11, 2.05, -8.51], [-0.095, 2.102, -8.51], [2.119, 6.145, -9.565], [-0.039, -0.042, -7.273], [-0.006, 4.214, -7.256], [4.186, 8.261, -7.25], [4.213, 4.164, -7.266], [6.234, -0.014, -5.893], [6.253, 4.167, -5.894], [2.068, -0.033, -5.951], [2.102, 4.196, -5.948], [6.233, 6.233, -4.298], [6.233, 2.078, -4.298], [2.078, 6.233, -4.298], [2.078, 2.078, -4.298], [0.0, 6.233, -2.695], [0.0, 2.078, -2.695], [4.156, 6.233, -2.695], [4.156, 2.078, -2.695], [0.0, 0.0, -1.348], [0.0, 4.156, -1.348], [4.156, 8.311, -1.348], [4.156, 4.156, -1.348], [6.233, 0.0, 0.0], [6.233, 4.156, 0.0], [2.078, 0.0, 0.0], [2.078, 4.156, 0.0], [6.233, 6.233, 1.603], [6.233, 2.078, 1.603], [2.078, 6.233, 1.603], [2.078, 2.078, 1.603], [0.0, 6.233, 3.206], [0.0, 2.078, 3.206], [4.156, 6.233, 3.206], [4.156, 2.078, 3.206], [0.0, 0.0, 4.554], [0.0, 4.156, 4.554], [4.156, 8.311, 4.554], [4.156, 4.156, 4.554], [6.233, -0.006, 5.913], [6.233, 4.149, 5.913], [2.078, -0.006, 5.913], [2.078, 4.149, 5.913], [6.236, 6.227, 7.5], [2.081, 2.072, 7.5], [6.236, 2.072, 7.5], [2.081, 6.227, 7.5], [0.003, 2.064, 9.117], [0.003, 6.22, 9.117], [4.159, 2.064, 9.118], [4.159, 6.22, 9.118], [8.275, 4.141, 10.45], [8.275, 8.297, 10.45], [4.12, 8.297, 10.45], [4.12, 4.141, 10.45], [6.206, 4.136, 11.829], [6.206, 8.291, 11.829], [2.049, 8.292, 11.829], [2.049, 4.136, 11.829], [5.466, 6.206, 13.708], [5.466, 2.05, 13.708], [1.31, 2.05, 13.709], [1.31, 6.206, 13.709], [3.315, 8.282, 14.181], [3.315, 4.126, 14.181], [7.471, 4.126, 14.181], [7.471, 8.282, 14.182], [3.376, 2.049, 14.406], [3.376, 6.205, 14.406], [7.532, 6.205, 14.406], [7.532, 2.049, 14.406], [5.372, 4.128, 14.531], [5.372, 8.284, 14.531], [1.217, 8.284, 14.531], [1.217, 4.128, 14.531], [3.301, 4.13, 16.472], [3.301, 8.286, 16.472], [7.456, 8.286, 16.472], [7.456, 4.13, 16.472], [1.244, 6.209, 16.529], [1.244, 2.054, 16.53], [5.4, 2.054, 16.53], [5.4, 6.209, 16.53], [3.323, 6.208, 16.77], [3.323, 2.053, 16.77], [7.478, 6.208, 16.77], [7.478, 2.053, 16.77], [5.38, 4.132, 16.778], [5.38, 8.288, 16.778], [1.225, 4.132, 16.778], [1.225, 8.288, 16.778], [5.393, 6.21, 18.565], [3.313, 4.132, 18.543], [5.393, 2.055, 18.565], [3.313, 8.288, 18.543], [1.237, 6.21, 18.565], [7.468, 4.132, 18.543], [1.237, 2.055, 18.565], [7.468, 8.288, 18.543], [5.392, 4.13, 19.83], [3.315, 2.053, 19.831], [5.392, 8.286, 19.83], [3.315, 6.208, 19.83], [1.237, 4.13, 19.829], [7.471, 2.053, 19.831], [1.237, 8.286, 19.83], [7.471, 6.208, 19.83], [5.393, 6.207, 21.577], [3.315, 4.129, 21.578], [5.393, 2.051, 21.577], [3.315, 8.285, 21.578], [1.237, 6.207, 21.577], [7.471, 4.129, 21.578], [1.237, 2.051, 21.577], [7.471, 8.285, 21.578], [5.393, 4.128, 21.9], [3.315, 2.051, 21.901], [5.393, 8.284, 21.9], [3.315, 6.207, 21.9], [1.237, 4.128, 21.9], [7.471, 2.051, 21.902], [1.237, 8.284, 21.901], [7.471, 6.207, 21.901], [5.392, 6.209, 23.956], [3.313, 4.131, 23.957], [5.392, 2.053, 23.959], [3.314, 8.287, 23.958], [1.236, 6.209, 23.955], [7.47, 4.13, 23.958], [1.236, 2.053, 23.961], [7.47, 8.287, 23.96], [5.393, 4.131, 24.28], [3.314, 2.053, 24.283], [5.393, 8.287, 24.282], [3.314, 6.209, 24.28], [1.236, 4.131, 24.284], [7.471, 2.053, 24.285], [1.236, 8.287, 24.286], [7.471, 6.209, 24.282], [5.394, 6.209, 26.026], [3.315, 4.128, 26.028], [5.394, 2.052, 26.033], [3.315, 8.291, 26.031], [1.236, 6.21, 26.027], [7.47, 4.127, 26.03], [1.238, 2.051, 26.037], [7.472, 8.29, 26.034], [5.392, 4.124, 27.289], [3.318, 2.052, 27.311], [5.396, 8.291, 27.291], [3.319, 6.209, 27.285], [1.239, 4.122, 27.297], [7.473, 2.051, 27.319], [1.24, 8.294, 27.318], [7.468, 6.209, 27.301]]}, "structure_relaxed_in_r2scan": {"lattice_angstrom": [[8.311, 0.0, 0.0], [0.0, 8.311, 0.0], [1.82, 3.015, 45.827]], "species": ["Nb", "Nb", "Nb", "Nb", "Nb", "Nb", "Nb", "Nb", "N", "N", "N", "N", "N", "N", "N", "N", "N", "N", "N", "N", "N", "N", "N", "N", "Nb", "Nb", "Nb", "Nb", "Nb", "Nb", "Nb", "Nb", "As", "As", "As", "As", "As", "In", "In", "In", "In", "As", "As", "As", "As", "In", "Al", "Al", "Al", "Al", "As", "As", "As", "As", "In", "In", "In", "In", "As", "As", "As", "As", "Al", "Al", "Al", "Al", "As", "As", "As", "As", "In", "In", "In", "In", "As", "As", "As", "As", "Al", "Al", "Al", "Al", "As", "As", "As", "As", "In", "In", "In", "In", "As", "As", "As", "As", "Al", "Al", "Al", "Al", "As", "As", "As", "As", "Nb", "Nb", "Nb", "Nb", "Nb", "Nb", "Nb", "Nb", "N", "N", "N", "N", "N", "N", "N", "N", "N", "N", "N", "N", "N", "N", "N", "N", "Nb", "Nb", "Nb", "Nb", "Nb", "Nb", "Nb", "Nb", "Cr", "Cr", "Cr", "Cr", "Cr", "Cr", "Cr", "Cr", "Cr", "Cr", "Cr", "Cr", "Cr", "Cr", "Cr", "Cr", "Nb", "Nb", "Nb", "Nb", "Nb", "Nb", "Nb", "Nb", "N", "N", "N", "N", "N", "N", "N", "N", "N", "N", "N", "N", "N", "N", "N", "N", "Nb", "Nb", "Nb", "Nb", "Nb", "Nb", "Nb", "Nb", "Cr", "Cr", "Cr", "Cr", "Cr", "Cr", "Cr", "Cr", "Cr", "Cr", "Cr", "Cr", "Cr", "Cr", "Cr", "Cr"], "cartesian_positions_angstrom": [[7.773, 3.208, -17.021], [3.585, 3.217, -16.96], [5.675, 1.129, -16.964], [1.524, 1.15, -16.953], [7.756, 7.382, -16.948], [1.54, 5.287, -16.957], [5.666, 5.302, -16.965], [3.609, 7.37, -16.93], [1.525, 7.376, -16.61], [5.685, 7.368, -16.608], [3.605, 5.294, -16.675], [7.757, 1.136, -16.664], [1.523, 3.216, -16.681], [5.678, 3.216, -16.67], [3.596, 1.136, -16.629], [7.758, 5.301, -16.63], [7.794, 3.186, -14.89], [3.54, 3.216, -14.706], [7.785, 7.403, -14.558], [3.615, 7.358, -14.538], [5.643, 1.126, -14.693], [1.515, 1.181, -14.58], [5.636, 5.304, -14.658], [1.59, 5.293, -14.654], [7.76, 5.263, -14.261], [3.611, 1.187, -14.01], [7.713, 1.203, -14.088], [5.719, 3.226, -14.353], [1.469, 3.237, -14.13], [3.597, 5.252, -13.949], [5.699, 7.37, -14.203], [1.551, 7.379, -14.276], [7.569, 3.369, -12.345], [2.272, -0.09, -11.777], [6.746, 8.539, -11.827], [4.507, 3.034, -12.098], [2.331, 4.223, -11.727], [-0.226, 6.304, -11.615], [4.582, 6.829, -11.557], [2.0, 1.994, -10.178], [6.183, 2.161, -10.096], [4.527, 6.233, -8.744], [7.988, 6.216, -8.696], [4.089, 2.035, -8.524], [-0.03, 2.097, -8.524], [2.1, 6.218, -9.671], [-0.027, -0.048, -7.269], [0.008, 4.207, -7.245], [4.178, 8.246, -7.257], [4.204, 4.166, -7.288], [6.233, -0.004, -5.882], [6.246, 4.155, -5.888], [2.073, -0.027, -5.922], [2.111, 4.183, -5.923], [6.233, 6.233, -4.298], [6.233, 2.078, -4.298], [2.078, 6.233, -4.298], [2.078, 2.078, -4.298], [0.0, 6.233, -2.695], [0.0, 2.078, -2.695], [4.156, 6.233, -2.695], [4.156, 2.078, -2.695], [0.0, 0.0, -1.348], [0.0, 4.156, -1.348], [4.156, 8.311, -1.348], [4.156, 4.156, -1.348], [6.233, 0.0, 0.0], [6.233, 4.156, 0.0], [2.078, 0.0, 0.0], [2.078, 4.156, 0.0], [6.233, 6.233, 1.603], [6.233, 2.078, 1.603], [2.078, 6.233, 1.603], [2.078, 2.078, 1.603], [0.0, 6.233, 3.206], [0.0, 2.078, 3.206], [4.156, 6.233, 3.206], [4.156, 2.078, 3.206], [0.0, 0.0, 4.554], [0.0, 4.156, 4.554], [4.156, 8.311, 4.554], [4.156, 4.156, 4.554], [6.232, -0.0, 5.912], [6.232, 4.155, 5.912], [2.076, -0.0, 5.911], [2.076, 4.156, 5.912], [6.229, 6.233, 7.513], [2.074, 2.077, 7.512], [6.229, 2.077, 7.513], [2.074, 6.233, 7.513], [-0.005, 2.077, 9.111], [-0.005, 6.232, 9.111], [4.15, 2.077, 9.11], [4.15, 6.233, 9.11], [8.268, 4.155, 10.452], [8.268, 8.31, 10.452], [4.112, 8.31, 10.452], [4.112, 4.155, 10.452], [6.18, 4.154, 11.748], [6.18, 8.31, 11.748], [2.024, 8.31, 11.749], [2.024, 4.155, 11.749], [5.435, 6.232, 13.766], [5.435, 2.076, 13.766], [1.279, 2.076, 13.766], [1.279, 6.232, 13.768], [3.352, 8.31, 13.976], [3.352, 4.154, 13.976], [7.507, 4.154, 13.976], [7.507, 8.31, 13.976], [3.361, 2.076, 14.233], [3.361, 6.231, 14.232], [7.516, 6.231, 14.232], [7.516, 2.076, 14.233], [5.398, 4.154, 14.386], [5.398, 8.31, 14.386], [1.242, 8.31, 14.387], [1.242, 4.154, 14.387], [3.344, 4.154, 16.282], [3.344, 8.309, 16.282], [7.5, 8.309, 16.282], [7.5, 4.153, 16.282], [1.264, 6.231, 16.26], [1.264, 2.076, 16.262], [5.42, 2.076, 16.262], [5.42, 6.231, 16.261], [3.344, 6.231, 16.611], [3.344, 2.076, 16.611], [7.499, 6.231, 16.61], [7.499, 2.076, 16.611], [5.421, 4.154, 16.617], [5.421, 8.309, 16.617], [1.265, 4.154, 16.616], [1.265, 8.309, 16.616], [5.422, 6.231, 18.351], [3.344, 4.153, 18.354], [5.422, 2.076, 18.352], [3.344, 8.309, 18.354], [1.266, 6.231, 18.351], [7.5, 4.154, 18.354], [1.266, 2.076, 18.352], [7.5, 8.309, 18.354], [5.423, 4.153, 19.644], [3.344, 2.076, 19.642], [5.423, 8.309, 19.644], [3.344, 6.231, 19.641], [1.268, 4.153, 19.644], [7.499, 2.076, 19.642], [1.268, 8.309, 19.644], [7.499, 6.231, 19.641], [5.423, 6.231, 21.366], [3.346, 4.152, 21.366], [5.421, 2.076, 21.368], [3.345, 8.311, 21.365], [1.265, 6.232, 21.366], [7.5, 4.154, 21.366], [1.268, 2.075, 21.368], [7.501, 8.308, 21.366], [5.422, 4.153, 21.716], [3.344, 2.076, 21.716], [5.422, 8.309, 21.715], [3.345, 6.231, 21.711], [1.267, 4.153, 21.714], [7.5, 2.076, 21.715], [1.267, 8.309, 21.714], [7.5, 6.231, 21.712], [5.424, 6.23, 23.738], [3.345, 4.15, 23.743], [5.42, 2.077, 23.746], [3.343, 8.312, 23.739], [1.264, 6.232, 23.729], [7.499, 4.154, 23.739], [1.268, 2.075, 23.747], [7.501, 8.309, 23.741], [5.423, 4.154, 24.093], [3.345, 2.075, 24.1], [5.421, 8.309, 24.089], [3.343, 6.232, 24.085], [1.265, 4.155, 24.088], [7.498, 2.077, 24.095], [1.267, 8.307, 24.089], [7.5, 6.23, 24.088], [5.423, 6.231, 25.812], [3.345, 4.151, 25.819], [5.422, 2.076, 25.825], [3.344, 8.31, 25.815], [1.266, 6.233, 25.801], [7.498, 4.152, 25.815], [1.265, 2.075, 25.824], [7.5, 8.31, 25.815], [5.419, 4.147, 27.119], [3.347, 2.077, 27.132], [5.421, 8.317, 27.102], [3.351, 6.231, 27.088], [1.266, 4.142, 27.1], [7.498, 2.077, 27.126], [1.267, 8.323, 27.112], [7.492, 6.23, 27.098]]}}, {"contact_face": "(001)", "contact_strains_percent": [-2.3, -2.3], "area_angstrom2": 86.3, "formula": "Al20As40Cr40In18N60Nb64", "electron_barrier_eV": 0.41, "hole_barrier_eV": 0.95, "interface_energy_J_per_m2": 0.55, "rough_electron_barriers_at_the_semiconductors_upper_and_lower_faces_from_the_field_in_its_middle_eV": [0.68, 0.13], "depth_of_the_deepest_atom_whose_bonding_differs_from_the_bulks_angstrom": 4.6, "k_mesh": [4, 4, 1], "largest_force_eV_per_angstrom": 0.097, "relaxation_settled": true, "thickest_mixed_layer_angstrom": 0.0, "contact_atoms": 164, "contact_atoms_over_3.6_angstrom_from_the_semiconductors": 124, "structure_from_the_learned_potential": {"lattice_angstrom": [[4.156, 8.311, 0.0], [-8.311, 4.156, 0.0], [3.321, -0.936, 43.318]], "species": ["Nb", "Nb", "Nb", "Nb", "Nb", "Nb", "Nb", "Nb", "Nb", "Nb", "N", "N", "N", "N", "N", "N", "N", "N", "N", "N", "N", "N", "N", "N", "N", "N", "Nb", "N", "N", "Nb", "N", "N", "Nb", "Nb", "Nb", "Nb", "Nb", "Nb", "Nb", "Nb", "Nb", "Nb", "As", "In", "In", "As", "As", "As", "As", "In", "Al", "Al", "Al", "Al", "Al", "As", "As", "As", "As", "As", "In", "In", "In", "In", "In", "As", "As", "As", "As", "As", "Al", "Al", "Al", "Al", "Al", "As", "As", "As", "As", "As", "In", "In", "In", "In", "In", "As", "As", "As", "As", "As", "Al", "Al", "Al", "Al", "Al", "As", "As", "As", "As", "As", "In", "In", "In", "In", "In", "As", "As", "As", "As", "As", "Al", "Al", "Al", "Al", "Al", "As", "As", "As", "As", "As", "Nb", "Nb", "Nb", "Nb", "Nb", "Nb", "Nb", "Nb", "Nb", "Nb", "Nb", "Nb", "N", "N", "N", "N", "N", "N", "N", "N", "N", "N", "N", "N", "N", "N", "N", "N", "N", "N", "N", "N", "Nb", "Nb", "Nb", "Nb", "Nb", "Nb", "Nb", "Nb", "Nb", "Nb", "Cr", "Cr", "Cr", "Cr", "Cr", "Cr", "Cr", "Cr", "Cr", "Cr", "Cr", "Cr", "Cr", "Cr", "Cr", "Cr", "Cr", "Cr", "Cr", "Cr", "Nb", "Nb", "Nb", "Nb", "Nb", "Nb", "Nb", "Nb", "Nb", "Nb", "N", "N", "N", "N", "N", "N", "N", "N", "N", "N", "N", "N", "N", "N", "N", "N", "N", "N", "N", "N", "Nb", "Nb", "Nb", "Nb", "Nb", "Nb", "Nb", "Nb", "Nb", "Nb", "Cr", "Cr", "Cr", "Cr", "Cr", "Cr", "Cr", "Cr", "Cr", "Cr", "Cr", "Cr", "Cr", "Cr", "Cr", "Cr", "Cr", "Cr", "Cr", "Cr"], "cartesian_positions_angstrom": [[-1.757, 2.874, -14.35], [-3.829, 9.173, -14.344], [1.983, 8.3, -14.332], [-4.283, 6.198, -14.368], [-1.326, 5.797, -14.348], [1.565, 5.419, -14.349], [1.165, 2.458, -14.324], [-0.921, 8.735, -14.331], [-7.546, 3.719, -14.275], [-4.698, 3.305, -14.295], [-5.914, 4.964, -14.131], [-5.492, 7.898, -14.04], [-2.169, 10.372, -14.134], [-2.602, 7.466, -14.135], [0.314, 7.071, -14.048], [3.232, 6.659, -14.009], [-0.092, 4.122, -14.023], [-3.001, 4.543, -14.05], [-3.414, 1.65, -13.987], [-0.509, 1.219, -13.977], [-3.765, 9.186, -12.014], [-0.948, 8.73, -11.991], [1.564, 5.458, -12.144], [-1.346, 5.822, -12.013], [-4.323, 6.194, -12.12], [1.213, 2.433, -12.035], [-5.497, 7.874, -11.759], [-7.452, 3.687, -11.9], [-4.803, 3.311, -11.957], [-2.593, 7.499, -12.034], [1.997, 8.287, -11.795], [-1.775, 2.867, -11.934], [3.289, 6.612, -11.545], [-3.044, 4.562, -11.745], [-0.438, 1.247, -11.566], [-3.48, 1.653, -11.6], [-0.082, 4.179, -11.802], [0.316, 7.027, -11.451], [-2.166, 10.338, -11.075], [-5.875, 5.01, -11.236], [2.017, 8.212, -9.529], [-1.823, 2.955, -9.743], [-3.966, 10.577, -8.839], [2.017, 5.118, -9.376], [-2.62, 7.756, -9.222], [-3.389, 5.034, -9.302], [-4.194, 1.792, -8.969], [0.188, 1.552, -8.976], [-0.178, 6.477, -8.828], [-5.508, 6.607, -8.829], [-4.041, 3.76, -7.338], [-4.274, 8.494, -7.175], [0.122, -0.091, -7.206], [-0.152, 4.106, -7.626], [-0.021, 8.341, -7.234], [-6.097, 4.129, -5.956], [-6.413, 8.35, -5.952], [2.123, 8.307, -5.969], [-2.033, 4.104, -5.956], [-2.119, 8.338, -5.886], [-2.078, 10.389, -4.298], [-6.233, 6.233, -4.298], [2.078, 6.233, -4.298], [-2.078, 2.078, -4.298], [-2.078, 6.233, -4.298], [-4.156, 2.078, -2.695], [-4.156, 6.233, -2.695], [-4.156, 10.389, -2.695], [0.0, 2.078, -2.695], [0.0, 6.233, -2.695], [-4.156, 4.156, -1.348], [-4.156, 8.311, -1.348], [0.0, 0.0, -1.348], [0.0, 4.156, -1.348], [0.0, 8.311, -1.348], [-6.233, 4.156, 0.0], [-6.233, 8.311, 0.0], [2.078, 8.311, 0.0], [-2.078, 4.156, 0.0], [-2.078, 8.311, 0.0], [-2.078, 10.389, 1.603], [-6.233, 6.233, 1.603], [2.078, 6.233, 1.603], [-2.078, 2.078, 1.603], [-2.078, 6.233, 1.603], [-4.156, 2.078, 3.206], [-4.156, 6.233, 3.206], [-4.156, 10.389, 3.206], [0.0, 2.078, 3.206], [0.0, 6.233, 3.206], [-4.156, 4.156, 4.554], [-4.156, 8.311, 4.554], [0.0, 0.0, 4.554], [0.0, 4.156, 4.554], [0.0, 8.311, 4.554], [-6.238, 4.043, 5.888], [-6.23, 8.323, 5.881], [2.073, 8.317, 5.89], [-2.076, 4.141, 5.923], [-2.076, 8.314, 5.947], [-6.15, 6.167, 7.352], [2.053, 6.246, 7.5], [-2.211, 2.048, 7.533], [-2.036, 6.216, 7.554], [-2.096, 10.357, 7.646], [0.039, 2.276, 8.867], [-4.191, 5.94, 9.061], [0.055, 6.779, 9.13], [-4.245, 10.395, 9.143], [-4.167, 2.219, 9.291], [0.056, 4.495, 9.819], [-4.292, 8.144, 9.951], [-4.126, 4.173, 10.929], [0.221, 1.729, 11.204], [0.064, 9.3, 11.391], [1.983, 4.066, 11.468], [2.445, 8.485, 11.515], [-6.568, 3.792, 11.684], [-1.598, 4.471, 11.703], [-2.649, 8.141, 11.766], [-4.545, 10.346, 11.948], [0.657, 6.443, 11.942], [-3.769, 5.666, 13.565], [-1.364, 2.342, 13.571], [-6.719, 6.095, 13.585], [-4.291, 2.807, 13.668], [-0.61, 8.215, 13.83], [1.967, 4.833, 13.945], [2.378, 7.81, 14.027], [-0.967, 5.226, 14.066], [-3.429, 8.57, 14.105], [-2.974, 11.572, 14.111], [0.69, 6.548, 14.229], [-4.67, 10.273, 14.241], [-5.056, 7.25, 14.31], [0.297, 3.513, 14.35], [1.099, 9.505, 14.353], [-0.079, 0.797, 14.376], [-2.676, 3.958, 14.384], [-5.398, 4.544, 14.389], [-1.726, 9.914, 14.413], [-2.198, 6.865, 14.459], [1.978, 4.865, 16.338], [-0.515, 8.184, 16.368], [2.393, 7.779, 16.367], [-0.921, 5.263, 16.396], [-3.43, 8.612, 16.405], [-3.014, 11.525, 16.408], [-1.36, 2.376, 16.458], [-6.739, 6.105, 16.468], [-4.267, 2.796, 16.478], [-3.826, 5.698, 16.501], [1.133, 9.458, 16.646], [0.317, 3.582, 16.645], [-5.088, 7.333, 16.656], [-5.479, 4.476, 16.669], [-2.612, 4.018, 16.667], [-0.101, 0.748, 16.66], [-1.746, 9.859, 16.684], [-2.174, 6.93, 16.692], [0.729, 6.533, 16.69], [-4.681, 10.274, 16.713], [-1.349, 2.376, 18.482], [2.39, 7.785, 18.434], [1.977, 4.863, 18.425], [-6.748, 6.119, 18.489], [-4.258, 2.79, 18.496], [-0.512, 8.194, 18.445], [-0.922, 5.278, 18.447], [-3.011, 11.526, 18.45], [-3.422, 8.61, 18.449], [-3.833, 5.702, 18.506], [-0.1, 0.712, 19.733], [-4.67, 10.272, 19.724], [-5.085, 7.366, 19.734], [-5.504, 4.453, 19.744], [1.148, 9.437, 19.732], [0.734, 6.529, 19.723], [0.319, 3.624, 19.73], [-1.763, 9.856, 19.733], [-2.172, 6.947, 19.734], [-2.588, 4.037, 19.742], [-1.345, 2.374, 21.488], [2.395, 7.775, 21.475], [1.98, 4.869, 21.474], [-6.748, 6.115, 21.489], [-4.257, 2.789, 21.492], [-0.516, 8.191, 21.478], [-0.928, 5.284, 21.481], [-3.01, 11.516, 21.483], [-3.425, 8.61, 21.48], [-3.839, 5.7, 21.493], [-0.1, 0.711, 21.806], [-4.671, 10.27, 21.8], [-5.086, 7.362, 21.807], [-5.503, 4.451, 21.814], [1.147, 9.436, 21.804], [0.733, 6.529, 21.798], [0.318, 3.621, 21.804], [-1.763, 9.853, 21.805], [-2.177, 6.945, 21.805], [-2.592, 4.036, 21.811], [-1.346, 2.375, 23.86], [2.395, 7.777, 23.858], [1.979, 4.869, 23.86], [-6.749, 6.116, 23.867], [-4.256, 2.791, 23.864], [-0.516, 8.194, 23.857], [-0.931, 5.285, 23.857], [-3.01, 11.518, 23.866], [-3.426, 8.61, 23.864], [-3.841, 5.701, 23.865], [-0.098, 0.713, 24.193], [-4.671, 10.272, 24.192], [-5.088, 7.363, 24.194], [-5.505, 4.455, 24.196], [1.147, 9.439, 24.181], [0.731, 6.531, 24.182], [0.317, 3.623, 24.189], [-1.764, 9.856, 24.191], [-2.178, 6.95, 24.188], [-2.593, 4.04, 24.183], [-1.341, 2.375, 25.93], [2.397, 7.781, 25.929], [1.978, 4.87, 25.931], [-6.746, 6.115, 25.941], [-4.258, 2.796, 25.935], [-0.517, 8.199, 25.927], [-0.929, 5.287, 25.926], [-3.005, 11.524, 25.941], [-3.423, 8.613, 25.937], [-3.841, 5.702, 25.936], [-0.096, 0.717, 27.235], [-4.669, 10.278, 27.21], [-5.081, 7.357, 27.227], [-5.497, 4.448, 27.244], [1.15, 9.447, 27.169], [0.732, 6.533, 27.194], [0.316, 3.614, 27.216], [-1.758, 9.87, 27.225], [-2.18, 6.955, 27.211], [-2.597, 4.034, 27.171]]}, "structure_relaxed_in_r2scan": {"lattice_angstrom": [[4.156, 8.311, 0.0], [-8.311, 4.156, 0.0], [3.274, -0.883, 43.263]], "species": ["Nb", "Nb", "Nb", "Nb", "Nb", "Nb", "Nb", "Nb", "Nb", "Nb", "N", "N", "N", "N", "N", "N", "N", "N", "N", "N", "N", "N", "N", "N", "N", "N", "Nb", "N", "N", "Nb", "N", "N", "Nb", "Nb", "Nb", "Nb", "Nb", "Nb", "Nb", "Nb", "Nb", "Nb", "As", "In", "In", "As", "As", "As", "As", "In", "Al", "Al", "Al", "Al", "Al", "As", "As", "As", "As", "As", "In", "In", "In", "In", "In", "As", "As", "As", "As", "As", "Al", "Al", "Al", "Al", "Al", "As", "As", "As", "As", "As", "In", "In", "In", "In", "In", "As", "As", "As", "As", "As", "Al", "Al", "Al", "Al", "Al", "As", "As", "As", "As", "As", "In", "In", "In", "In", "In", "As", "As", "As", "As", "As", "Al", "Al", "Al", "Al", "Al", "As", "As", "As", "As", "As", "Nb", "Nb", "Nb", "Nb", "Nb", "Nb", "Nb", "Nb", "Nb", "Nb", "Nb", "Nb", "N", "N", "N", "N", "N", "N", "N", "N", "N", "N", "N", "N", "N", "N", "N", "N", "N", "N", "N", "N", "Nb", "Nb", "Nb", "Nb", "Nb", "Nb", "Nb", "Nb", "Nb", "Nb", "Cr", "Cr", "Cr", "Cr", "Cr", "Cr", "Cr", "Cr", "Cr", "Cr", "Cr", "Cr", "Cr", "Cr", "Cr", "Cr", "Cr", "Cr", "Cr", "Cr", "Nb", "Nb", "Nb", "Nb", "Nb", "Nb", "Nb", "Nb", "Nb", "Nb", "N", "N", "N", "N", "N", "N", "N", "N", "N", "N", "N", "N", "N", "N", "N", "N", "N", "N", "N", "N", "Nb", "Nb", "Nb", "Nb", "Nb", "Nb", "Nb", "Nb", "Nb", "Nb", "Cr", "Cr", "Cr", "Cr", "Cr", "Cr", "Cr", "Cr", "Cr", "Cr", "Cr", "Cr", "Cr", "Cr", "Cr", "Cr", "Cr", "Cr", "Cr", "Cr"], "cartesian_positions_angstrom": [[-1.712, 2.831, -14.343], [-3.802, 9.121, -14.356], [2.017, 8.226, -14.329], [-4.255, 6.125, -14.374], [-1.242, 5.731, -14.338], [1.61, 5.345, -14.342], [1.212, 2.423, -14.325], [-0.864, 8.692, -14.33], [-7.491, 3.661, -14.31], [-4.652, 3.238, -14.294], [-5.881, 4.911, -14.103], [-5.43, 7.829, -14.069], [-2.136, 10.303, -14.144], [-2.554, 7.399, -14.19], [0.361, 7.021, -14.033], [3.278, 6.614, -14.031], [-0.045, 4.051, -14.012], [-2.95, 4.503, -14.052], [-3.349, 1.594, -13.972], [-0.468, 1.159, -13.98], [-3.725, 9.137, -12.087], [-0.92, 8.676, -11.966], [1.643, 5.384, -12.19], [-1.288, 5.746, -12.058], [-4.28, 6.146, -12.122], [1.256, 2.396, -11.998], [-5.425, 7.834, -11.638], [-7.41, 3.62, -11.879], [-4.752, 3.221, -11.909], [-2.536, 7.419, -12.083], [2.037, 8.214, -11.827], [-1.712, 2.802, -11.979], [3.326, 6.544, -11.527], [-2.984, 4.487, -11.771], [-0.401, 1.18, -11.604], [-3.419, 1.574, -11.552], [-0.02, 4.12, -11.704], [0.363, 6.948, -11.43], [-2.147, 10.29, -11.082], [-5.828, 4.921, -11.293], [1.973, 8.161, -9.545], [-1.78, 2.939, -9.764], [-3.939, 10.52, -8.896], [1.935, 5.087, -9.386], [-2.724, 7.676, -9.246], [-3.436, 4.985, -9.346], [-4.196, 1.768, -8.961], [0.173, 1.44, -9.027], [-0.218, 6.503, -8.799], [-5.568, 6.555, -8.793], [-4.06, 3.758, -7.353], [-4.294, 8.491, -7.193], [0.098, -0.165, -7.227], [-0.216, 4.149, -7.66], [-0.092, 8.345, -7.226], [-6.124, 4.124, -5.961], [-6.436, 8.346, -5.948], [2.092, 8.309, -5.982], [-2.072, 4.126, -5.938], [-2.157, 8.341, -5.86], [-2.078, 10.389, -4.298], [-6.233, 6.233, -4.298], [2.078, 6.233, -4.298], [-2.078, 2.078, -4.298], [-2.078, 6.233, -4.298], [-4.156, 2.078, -2.695], [-4.156, 6.233, -2.695], [-4.156, 10.389, -2.695], [0.0, 2.078, -2.695], [0.0, 6.233, -2.695], [-4.156, 4.156, -1.348], [-4.156, 8.311, -1.348], [0.0, 0.0, -1.348], [0.0, 4.156, -1.348], [0.0, 8.311, -1.348], [-6.233, 4.156, 0.0], [-6.233, 8.311, 0.0], [2.078, 8.311, 0.0], [-2.078, 4.156, 0.0], [-2.078, 8.311, 0.0], [-2.078, 10.389, 1.603], [-6.233, 6.233, 1.603], [2.078, 6.233, 1.603], [-2.078, 2.078, 1.603], [-2.078, 6.233, 1.603], [-4.156, 2.078, 3.206], [-4.156, 6.233, 3.206], [-4.156, 10.389, 3.206], [0.0, 2.078, 3.206], [0.0, 6.233, 3.206], [-4.156, 4.156, 4.554], [-4.156, 8.311, 4.554], [0.0, 0.0, 4.554], [0.0, 4.156, 4.554], [0.0, 8.311, 4.554], [-6.239, 4.044, 5.897], [-6.228, 8.334, 5.878], [2.076, 8.332, 5.889], [-2.076, 4.156, 5.915], [-2.074, 8.323, 5.947], [-6.128, 6.179, 7.37], [2.065, 6.263, 7.504], [-2.22, 2.07, 7.542], [-2.025, 6.225, 7.564], [-2.084, 10.356, 7.676], [0.036, 2.326, 8.85], [-4.166, 5.95, 9.082], [0.063, 6.816, 9.129], [-4.24, 10.403, 9.152], [-4.159, 2.29, 9.312], [0.066, 4.524, 9.829], [-4.3, 8.154, 9.957], [-4.159, 4.218, 10.977], [0.224, 1.694, 11.167], [0.116, 9.331, 11.393], [1.987, 4.002, 11.448], [2.459, 8.454, 11.475], [-6.588, 3.764, 11.673], [-1.594, 4.514, 11.692], [-2.64, 8.179, 11.766], [-4.515, 10.309, 11.986], [0.624, 6.417, 11.96], [-3.792, 5.677, 13.612], [-1.391, 2.354, 13.491], [-6.702, 6.076, 13.527], [-4.299, 2.782, 13.717], [-0.613, 8.187, 13.796], [1.975, 4.814, 13.91], [2.367, 7.82, 13.996], [-0.952, 5.21, 14.064], [-3.428, 8.603, 14.114], [-2.976, 11.565, 14.121], [0.712, 6.541, 14.249], [-4.702, 10.288, 14.276], [-5.06, 7.256, 14.275], [0.308, 3.493, 14.272], [1.105, 9.491, 14.324], [-0.098, 0.808, 14.29], [-2.668, 3.938, 14.346], [-5.395, 4.559, 14.36], [-1.731, 9.892, 14.398], [-2.197, 6.867, 14.436], [1.967, 4.87, 16.308], [-0.523, 8.171, 16.342], [2.406, 7.774, 16.341], [-0.926, 5.257, 16.381], [-3.429, 8.62, 16.386], [-3.018, 11.512, 16.396], [-1.354, 2.382, 16.471], [-6.754, 6.095, 16.455], [-4.274, 2.802, 16.437], [-3.812, 5.694, 16.468], [1.13, 9.441, 16.63], [0.336, 3.582, 16.642], [-5.096, 7.329, 16.634], [-5.481, 4.49, 16.659], [-2.618, 3.999, 16.664], [-0.112, 0.747, 16.649], [-1.725, 9.849, 16.669], [-2.182, 6.935, 16.676], [0.729, 6.544, 16.652], [-4.693, 10.257, 16.688], [-1.35, 2.372, 18.473], [2.395, 7.773, 18.415], [1.972, 4.863, 18.403], [-6.75, 6.11, 18.472], [-4.263, 2.786, 18.468], [-0.514, 8.18, 18.428], [-0.922, 5.272, 18.425], [-3.015, 11.517, 18.428], [-3.429, 8.612, 18.429], [-3.833, 5.694, 18.479], [-0.1, 0.706, 19.708], [-4.673, 10.265, 19.7], [-5.09, 7.359, 19.704], [-5.503, 4.447, 19.717], [1.148, 9.433, 19.702], [0.732, 6.526, 19.694], [0.316, 3.618, 19.704], [-1.76, 9.85, 19.709], [-2.177, 6.944, 19.709], [-2.593, 4.033, 19.716], [-1.344, 2.371, 21.459], [2.396, 7.772, 21.445], [1.978, 4.864, 21.442], [-6.75, 6.106, 21.459], [-4.258, 2.788, 21.459], [-0.518, 8.186, 21.447], [-0.932, 5.279, 21.45], [-3.011, 11.513, 21.454], [-3.423, 8.605, 21.45], [-3.838, 5.694, 21.462], [-0.102, 0.707, 21.783], [-4.673, 10.264, 21.774], [-5.088, 7.358, 21.774], [-5.503, 4.448, 21.788], [1.146, 9.434, 21.77], [0.734, 6.527, 21.765], [0.32, 3.618, 21.777], [-1.762, 9.851, 21.779], [-2.178, 6.942, 21.778], [-2.593, 4.03, 21.785], [-1.344, 2.368, 23.823], [2.395, 7.774, 23.811], [1.981, 4.862, 23.81], [-6.75, 6.11, 23.825], [-4.254, 2.786, 23.818], [-0.517, 8.189, 23.802], [-0.932, 5.278, 23.803], [-3.01, 11.512, 23.822], [-3.425, 8.603, 23.815], [-3.842, 5.697, 23.821], [-0.097, 0.705, 24.15], [-4.672, 10.266, 24.141], [-5.089, 7.357, 24.144], [-5.504, 4.446, 24.151], [1.145, 9.432, 24.134], [0.731, 6.524, 24.129], [0.317, 3.62, 24.141], [-1.763, 9.853, 24.14], [-2.174, 6.941, 24.134], [-2.593, 4.034, 24.138], [-1.342, 2.37, 25.89], [2.399, 7.776, 25.881], [1.98, 4.862, 25.882], [-6.747, 6.109, 25.897], [-4.259, 2.783, 25.889], [-0.52, 8.188, 25.869], [-0.933, 5.276, 25.872], [-3.009, 11.513, 25.898], [-3.426, 8.601, 25.883], [-3.841, 5.691, 25.89], [-0.089, 0.711, 27.186], [-4.673, 10.276, 27.156], [-5.092, 7.342, 27.156], [-5.502, 4.44, 27.194], [1.151, 9.433, 27.115], [0.727, 6.521, 27.129], [0.314, 3.609, 27.164], [-1.758, 9.865, 27.154], [-2.174, 6.944, 27.134], [-2.6, 4.027, 27.126]]}}], "notes_on_the_results": {"notes": ["in cell 1 the two interfaces together are rich in the semiconductor's anions, as the search could choose among a face's endings and add atoms; a real contact with fewer to draw on could have another barrier", "the search could add or remove atoms at the chemical potentials given, as if from a reservoir, and the interface energy includes what that gained; had the two crystals been their only source, with pure elements left over or the alloy's proportions shifted, the same cells would give 2.56 J/m², or less if those elements reacted in turn", "along (001) this ordered alloy is a stack of pure planes, and the search tried only three of each face's four endings, so which parent compound's layer meets the contact, and a surplus of up to a plane, may come from that limit or from only a slight preference"]}, "run_times": ["structure search with the learned potential PET-MAD, 3 runs (198 to 242 atoms): 1,058 to 1,355 s each on 16 vCPUs (AMD EPYC).", "r²SCAN relaxation in our DFT code (198 atoms): 837 s on 16 vCPUs (AMD EPYC).", "r²SCAN single point in our DFT code (198 atoms): 813 s on 60 vCPUs (AMD EPYC).", "r²SCAN relaxation in our DFT code (242 atoms): 531 s on 60 vCPUs (Intel Xeon).", "r²SCAN single point in our DFT code (242 atoms): 364 s on 60 vCPUs (AMD EPYC)."]}